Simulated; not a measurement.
{"formula": "KLuPo2", "space_group": "P6_3/mmc", "property": "effective masses", "method": {"name": "r²SCAN+rVV10 without spin–orbit coupling or phonons, as the bare bands' conductivity masses, averaged over each edge's carriers at 300 K", "program": "The DFT code and BoltzTraP2 26.3.1", "known_error": "In our tests on two lead chalcogenides, of whose gaps spin–orbit coupling takes much, masses without it were about four times the measured ones or more."}, "notes": ["A carrier's mass is the harmonic mean over directions.", "The distance to the next band is the least at one k-point, among the states within 0.1 eV of the edge.", "Spin–orbit coupling splits a degenerate valence top, and can make the holes' density-of-states mass lighter.", "The remaining notes are on the crystal's structure and ground state.", "Nearly all the compounds of Po from which the hull is built are copies of like elements' compounds, so a missing competing phase is likelier than usual.", "Without spin–orbit coupling, the gap in r²SCAN+rVV10 of a compound of Pb, Bi or Po can be far wider than the real one, as it is in PbTe and Bi₂Te₃.", "With spin–orbit coupling a gap in r²SCAN+rVV10 is usually too narrow, so it needn't be nearer the real one than the gap without."], "caution": "Some of these results are doubtful; see the notes after them.", "values": {"electron_mass_mₑ": 0.47, "electron_masses_by_direction_mₑ": {"in the ab plane": 0.39, "along c": 0.75}, "electron_density_of_states_mass_mₑ": 1.4, "effective_density_of_conduction_states_at_300_K_per_cm3": 4e+19, "conduction_bottom_at": "M", "distance_to_the_next_conduction_band_eV": 0.14, "hole_mass_mₑ": 0.48, "hole_masses_by_direction_mₑ": {"in the ab plane": 0.33, "along c": 6.4}, "hole_density_of_states_mass_mₑ": 1.2, "effective_density_of_valence_states_at_300_K_per_cm3": 3.3e+19, "valence_top_at": "Γ", "distance_to_the_next_valence_band_eV": 0.0}, "structure": {"cell": {"a": 4.477, "c": 16.715}, "sites": [["K", "2c", "1/3", "2/3", 0.25], ["Lu", "2a", 0, 0, 0], ["Po", "4f", "1/3", "2/3", 0.6044]], "relaxed_in": "r²SCAN+rVV10", "starting_structure": "a guess, made by putting other elements into a structure that a learned potential had relaxed, and scaling its cell"}, "ground_state": {"method": "r²SCAN+rVV10", "program": "dft", "energy_above_hull_meV_per_atom": 8, "magnetic_order": "none"}, "notes_on_the_results": {"notes": ["Spin–orbit coupling, which is left out, takes much of HSE06's gap, so the real masses may be far from these, and even several times lighter.", "Two bands meet at the valence top, to within 5 meV.", "The remaining notes are on the crystal's structure and ground state.", "The crystal lies 8 meV per atom above another structure of this formula, one built by analogy with a form of KErTe₂, in space group R-3m."]}, "run_times": {"this_property": ["r²SCAN+rVV10 single point with band energies (8 atoms, 50 k-points, bands at 24 k-points): 17 s on 4 vCPUs (AMD EPYC).", "r²SCAN+rVV10 single point with band energies, 5 runs (8 atoms, 50 k-points): from 12 s (bands at 92 k-points) to 40 s (bands at 320 k-points) on 16 vCPUs, summing to 2.0 min.", "BoltzTraP2, band interpolation and Boltzmann transport (8 atoms, 7 bands, 357 irreducible k-points): 23 s on 4 vCPUs (AMD EPYC).", "Together these used 34 vCPU-minutes."]}}